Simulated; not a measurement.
{"formula": "YNiCu", "space_group": "P-6m2", "property": "electric field gradients and quadrupole couplings", "method": {"name": "r²SCAN", "program": "our DFT code", "known_error": "In our tests on 74 crystals, 83 quadrupole couplings of various elements lay typically 10% from the measured ones, and within 25% four times in five, though small ones can be far off."}, "notes": ["The gradients are for atoms at rest. Vzz is the tensor's principal value of largest size. A coupling is the size of eQVzz/h, for the isotope's tabulated quadrupole moment Q (Stone, IAEA, INDC(NDS)-0833, 2021).", "The gradient at Ni is less sure than the known error says. In our repeats of gradients over 0.3 × 10²¹ V/m² that passed our other checks, our DFT code's and VASP's sizes differed by over a quarter at 17 of 48 sites of Ni and 12 of 44 of Ir, against 4% of all others."], "caution": "Some of these results are doubtful; see the notes after them.", "structure": {"cell": {"a": 4.078, "c": 3.661}, "sites": [["Y", "1a", 0, 0, 0], ["Ni", "1d", "1/3", "2/3", 0.5], ["Cu", "1f", "2/3", "1/3", 0.5]], "relaxed_in": "r²SCAN", "starting_structure": "a calculated one from the Alexandria database"}, "values": {"sites": {"Y": {"Vzz_1e21_V_per_m2": -3.59, "asymmetry": 0.0}, "Ni": {"Vzz_1e21_V_per_m2": 2.42, "asymmetry": 0.0, "isotope": "61Ni", "quadrupole_coupling_size_MHz": 9.48, "highest_NQR_line_MHz": 4.74}, "Cu": {"Vzz_1e21_V_per_m2": 4.94, "asymmetry": 0.0, "Vzz_axis": "along c", "isotope": "63Cu", "quadrupole_coupling_size_MHz": 26.3, "highest_NQR_line_MHz": 13.1}}}, "ground_state": {"method": "r²SCAN", "program": "our DFT code", "energy_above_hull_meV_per_atom": 38, "magnetic_order": "none"}, "notes_on_the_results": {"notes": ["By Löwdin's projections, Cu's d orbitals hold 9.72 electrons, and dxy + dx²−y² − (dxz + dyz)/2 − dz² is −0.02, with z along the axis of Vzz. These counts move charge from anions to cations, so they compare only between sites with like neighbours, and to about 0.03 electron. A positive imbalance makes Vzz more positive, but uneven p orbitals, which aren't counted, often outweigh it.", "At Y and Ni, a coarser mesh of k-points may change the gradient by up to a quarter, or by 0.04 × 10²¹ V/m² where it is small.", "The remaining notes are on the crystal's structure and ground state.", "Another structure of this formula, one from Alexandria in space group Pmma, lies 14 meV per atom below the crystal."]}, "run_times": {"this_property": ["Our DFT code, r²SCAN single point with electric field gradients (3 atoms, 22,599 k-points): 17 s on 16 vCPUs (AMD EPYC).", "Our DFT code, r²SCAN single point with electric field gradients (3 atoms, 8,800 k-points): 53 s on 4 vCPUs (Intel Xeon).", "Our DFT code, r²SCAN single point (3 atoms, 4,608 k-points): 42 s on 4 vCPUs (Intel Xeon).", "Together these used 11 vCPU-minutes."]}}